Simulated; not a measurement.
{"material": "YAs on Ge(001)", "family": "metallic compounds on silicon and germanium", "design": {"semiconductor": "Ge", "face": "(001)", "contact": "YAs"}, "name": "YAs on Ge(001)", "semiconductor": "Ge", "semiconductor_face": "(001)", "contact": "YAs", "contact_structure": "rock salt", "contact_space_group": "Fm-3m", "spin": "none, so any magnetic order is left out", "terminating_element": null, "segregated_element": null, "method": "Periodic cells of alternating semiconductor and contact, each with two interfaces and its own orientation of the contact, which takes the strain. The learned potential PET-MAD chose each cell's endings and arrangement. Our DFT code then relaxed all but the semiconductor's middle in r²SCAN (PAW, 480 eV). A barrier joins r²SCAN's Fermi level to the bulk's HSE06 band edges through the electrostatic potential in that middle, with spin–orbit coupling in the valence edge. It and the interface energy are means of the cell's two interfaces. The interface energy is against the bulk semiconductor and the strained contact, whose strain energy is the learned potential's, at the chemical potentials given, which are in the middle of any range that is left free, and against the pure element for any added atoms. That with no reservoir has each cell at the potentials that favour it least, of those that the two crystals allow. A relaxation has settled once its forces are under 0.12 eV/Å and the next step promises under 0.03 eV, or once they are under 0.35 eV/Å and two steps have gained under 0.03 eV.", "check_against_measurements": {"summary": "This method failed its comparison with measurements on such contacts. Against published barriers of 12 compound contacts on Si and Ge, half of them sputtered nitrides and most with one reading, it was 0.30 eV off (root mean square). The difference between two contacts was 0.36 eV off, which is worse than the 0.26 eV of predicting none, and had the right sign in only 7 of 18 pairs that differ by 0.2 eV or more. Three of the nitrides, including the worst miss, had an amorphous layer at the interface, which the calculation lacks, but it fails without them too. SiGe and interface energies are unchecked. So these values are this method's, and aren't known to be a real contact's.", "properties": {}}, "known_limit": "In the comparison with measurements, six of the seven contacts on Ge whose electron barriers were calculated under 0.35 eV measure 0.49 to 0.60 eV. So a low calculated electron barrier on Ge, or a high one for holes, is probably not a real contact's.", "notes": ["arsenic's chemical potential is against its layers as r²SCAN relaxed them, which lie much further apart than in grey arsenic", "every interface is clean and at 0 K; the search lets the outer 3 to 4 Å of each crystal mix, which for a reactive metal can take up most or all of the contact, as that may be only 11 Å thick", "the search is short and can miss the lowest arrangement, and the barriers have no image lowering or band bending", "the k-mesh is shifted to leave out the zone's centre, so states at a band's very edge aren't sampled; a negative barrier means that the Fermi level lies in the band, and its size is rough", "VASP supplied the band edges' small steps from the k-mesh to the true extrema, and the spin–orbit shift"], "caution": "Some of these results are doubtful; see the notes after them.", "electron_barrier_eV": 0.31, "hole_barrier_eV": 0.34, "hse06_band_gap_eV": 0.65, "interface_energy_J_per_m2": 0.65, "interface_energy_with_no_reservoir_J_per_m2": 2.25, "values_are": "means over the cells", "cells_without_a_result": 0, "barrier_standard_error_eV": 0.42, "barrier_standard_error_is": "from the difference between a cell's two interfaces", "chemical_potentials_against_the_elements_eV": {"Ge": 0.0, "Y": -1.83, "As": -1.83}, "cells": [{"contact_face": "(100)", "contact_strains_percent": [-2.6, -2.6], "area_angstrom2": 64.4, "formula": "As14Ge67Y21", "electron_barrier_eV": 0.31, "hole_barrier_eV": 0.34, "interface_energy_J_per_m2": 0.65, "rough_electron_barriers_at_the_semiconductors_upper_and_lower_faces_from_the_field_in_its_middle_eV": [-0.11, 0.73], "k_mesh": [4, 4, 1], "largest_force_eV_per_angstrom": 0.094, "relaxation_settled": true, "thickest_mixed_layer_angstrom": 2.4, "contact_atoms": 35, "contact_atoms_over_3.6_angstrom_from_the_semiconductors": 20, "structure_from_the_learned_potential": {"lattice_angstrom": [[8.027, 0.0, 0.0], [0.0, 8.027, 0.0], [-4.032, 1.979, 36.733]], "species": ["As", "As", "As", "As", "Y", "Y", "Y", "Y", "As", "As", "Y", "Y", "Y", "Y", "Ge", "Ge", "Ge", "Y", "Ge", "Ge", "Ge", "Ge", "Ge", "Ge", "Ge", "Ge", "Ge", "Ge", "Ge", "Ge", "Ge", "Ge", "Ge", "Ge", "Ge", "Ge", "Ge", "Ge", "Ge", "Ge", "Ge", "Ge", "Ge", "Ge", "Ge", "Ge", "Ge", "Ge", "Ge", "Ge", "Ge", "Ge", "Ge", "Ge", "Ge", "Ge", "Ge", "Ge", "Ge", "Ge", "Ge", "Ge", "Ge", "Ge", "Ge", "Ge", "Ge", "Ge", "Ge", "Ge", "Ge", "Ge", "Ge", "Ge", "Ge", "Ge", "Ge", "Ge", "Ge", "Ge", "Ge", "Ge", "Y", "Y", "Y", "Y", "Y", "Y", "Y", "Y", "As", "As", "As", "As", "Y", "Y", "Y", "Y", "As", "As", "As", "As"], "cartesian_positions_angstrom": [[2.005, 6.036, -15.961], [6.039, 6.036, -15.958], [6.048, 2.022, -15.956], [1.996, 2.022, -15.958], [4.022, 8.044, -15.962], [4.023, 4.025, -15.962], [8.036, 4.037, -15.864], [8.036, 8.032, -15.865], [4.023, 4.013, -13.093], [4.023, 8.052, -13.092], [2.106, 6.033, -13.038], [5.938, 6.032, -13.035], [5.956, 2.018, -13.042], [2.089, 2.017, -13.043], [8.034, 0.037, -12.546], [8.034, 4.001, -12.556], [8.033, 6.026, -10.927], [8.038, 2.065, -10.144], [5.242, 2.008, -10.022], [2.801, 2.009, -10.017], [2.353, 6.027, -10.006], [5.687, 6.027, -9.999], [2.112, 8.031, -8.57], [5.928, 8.034, -8.57], [5.923, 4.022, -8.567], [2.12, 4.024, -8.569], [8.033, 0.039, -7.204], [8.034, 3.981, -7.201], [4.019, 0.004, -7.029], [4.02, 4.018, -7.022], [4.015, 6.026, -5.639], [4.014, 2.008, -5.645], [0.002, 6.024, -5.758], [0.002, 2.009, -5.707], [6.02, 2.007, -4.257], [6.02, 6.02, -4.257], [2.007, 2.007, -4.257], [2.007, 6.02, -4.257], [6.02, 4.013, -2.838], [6.02, 8.027, -2.838], [2.007, 4.013, -2.838], [2.007, 8.027, -2.838], [0.0, 0.0, -1.419], [0.0, 4.013, -1.419], [4.013, 0.0, -1.419], [4.013, 4.013, -1.419], [0.0, 2.007, 0.0], [0.0, 6.02, 0.0], [4.013, 2.007, 0.0], [4.013, 6.02, 0.0], [2.007, 6.02, 1.419], [2.007, 2.007, 1.419], [6.02, 6.02, 1.419], [6.02, 2.007, 1.419], [2.007, 8.027, 2.838], [2.007, 4.013, 2.838], [6.02, 8.027, 2.838], [6.02, 4.013, 2.838], [4.013, 4.013, 4.257], [4.013, 0.0, 4.257], [8.027, 4.013, 4.257], [8.027, 0.0, 4.257], [4.008, 6.02, 5.685], [4.008, 2.006, 5.685], [8.021, 6.02, 5.685], [8.021, 2.006, 5.685], [6.013, 6.015, 7.115], [2.0, 6.015, 7.115], [6.013, 2.001, 7.115], [2.0, 2.001, 7.115], [6.01, 4.007, 8.545], [6.01, 8.02, 8.545], [1.997, 8.02, 8.544], [1.997, 4.007, 8.545], [8.017, 4.0, 9.974], [4.003, 8.013, 9.973], [4.003, 4.0, 9.973], [8.017, 8.013, 9.973], [3.993, 1.996, 11.67], [3.993, 6.009, 11.67], [8.007, 6.009, 11.669], [8.007, 1.996, 11.669], [1.989, 4.004, 12.139], [6.002, 4.004, 12.139], [1.989, 8.017, 12.138], [6.002, 8.017, 12.138], [8.013, 6.011, 14.934], [3.999, 6.012, 14.956], [8.013, 1.999, 14.934], [3.999, 1.998, 14.956], [1.993, 4.006, 14.948], [6.004, 4.006, 14.948], [1.992, 8.019, 14.947], [6.004, 8.019, 14.946], [2.002, 4.002, 17.881], [2.0, 8.015, 17.877], [6.002, 4.002, 17.881], [6.004, 8.015, 17.877], [8.014, 6.009, 17.825], [8.014, 1.997, 17.825], [4.001, 6.011, 17.866], [4.001, 1.996, 17.866]]}, "structure_relaxed_in_r2scan": {"lattice_angstrom": [[8.027, 0.0, 0.0], [0.0, 8.027, 0.0], [-4.032, 1.984, 36.761]], "species": ["As", "As", "As", "As", "Y", "Y", "Y", "Y", "As", "As", "Y", "Y", "Y", "Y", "Ge", "Ge", "Ge", "Y", "Ge", "Ge", "Ge", "Ge", "Ge", "Ge", "Ge", "Ge", "Ge", "Ge", "Ge", "Ge", "Ge", "Ge", "Ge", "Ge", "Ge", "Ge", "Ge", "Ge", "Ge", "Ge", "Ge", "Ge", "Ge", "Ge", "Ge", "Ge", "Ge", "Ge", "Ge", "Ge", "Ge", "Ge", "Ge", "Ge", "Ge", "Ge", "Ge", "Ge", "Ge", "Ge", "Ge", "Ge", "Ge", "Ge", "Ge", "Ge", "Ge", "Ge", "Ge", "Ge", "Ge", "Ge", "Ge", "Ge", "Ge", "Ge", "Ge", "Ge", "Ge", "Ge", "Ge", "Ge", "Y", "Y", "Y", "Y", "Y", "Y", "Y", "Y", "As", "As", "As", "As", "Y", "Y", "Y", "Y", "As", "As", "As", "As"], "cartesian_positions_angstrom": [[2.003, 6.034, -15.952], [6.04, 6.034, -15.952], [6.049, 2.02, -15.94], [1.994, 2.02, -15.94], [4.022, 8.042, -15.963], [4.022, 4.025, -15.963], [8.035, 4.033, -15.919], [8.035, 8.034, -15.918], [4.021, 4.027, -13.061], [4.021, 8.038, -13.06], [2.101, 6.032, -13.063], [5.941, 6.032, -13.063], [5.943, 2.019, -13.05], [2.1, 2.019, -13.049], [8.034, 0.054, -12.554], [8.034, 3.985, -12.555], [8.033, 6.033, -10.935], [8.033, 2.007, -10.15], [5.248, 2.015, -10.026], [2.79, 2.014, -10.026], [2.389, 6.027, -10.04], [5.649, 6.026, -10.041], [2.112, 8.025, -8.577], [5.923, 8.025, -8.577], [5.924, 4.026, -8.578], [2.11, 4.027, -8.578], [8.03, 0.039, -7.193], [8.03, 3.982, -7.194], [4.017, 0.006, -7.034], [4.017, 4.014, -7.036], [4.014, 6.022, -5.645], [4.014, 2.01, -5.648], [0.001, 6.023, -5.754], [0.001, 2.01, -5.706], [6.02, 2.007, -4.257], [6.02, 6.02, -4.257], [2.007, 2.007, -4.257], [2.007, 6.02, -4.257], [6.02, 4.013, -2.838], [6.02, 8.027, -2.838], [2.007, 4.013, -2.838], [2.007, 8.027, -2.838], [0.0, 0.0, -1.419], [0.0, 4.013, -1.419], [4.013, 0.0, -1.419], [4.013, 4.013, -1.419], [0.0, 2.007, 0.0], [0.0, 6.02, 0.0], [4.013, 2.007, 0.0], [4.013, 6.02, 0.0], [2.007, 6.02, 1.419], [2.007, 2.007, 1.419], [6.02, 6.02, 1.419], [6.02, 2.007, 1.419], [2.007, 8.027, 2.838], [2.007, 4.013, 2.838], [6.02, 8.027, 2.838], [6.02, 4.013, 2.838], [4.013, 4.013, 4.257], [4.013, 0.0, 4.257], [8.027, 4.013, 4.257], [8.027, 0.0, 4.257], [4.011, 6.019, 5.678], [4.011, 2.006, 5.678], [8.024, 6.019, 5.678], [8.024, 2.006, 5.678], [6.017, 6.017, 7.092], [2.004, 6.017, 7.092], [6.017, 2.004, 7.092], [2.004, 2.003, 7.092], [6.016, 4.01, 8.516], [6.015, 8.023, 8.515], [2.002, 8.023, 8.515], [2.001, 4.01, 8.516], [8.02, 4.007, 9.99], [4.007, 8.02, 9.989], [4.007, 4.007, 9.989], [8.02, 8.02, 9.99], [4.001, 1.999, 11.783], [4.001, 6.012, 11.784], [8.014, 6.012, 11.788], [8.014, 1.999, 11.788], [1.995, 4.006, 12.208], [6.008, 4.006, 12.207], [1.995, 8.019, 12.206], [6.007, 8.019, 12.206], [8.016, 6.011, 14.961], [4.003, 6.012, 14.981], [8.016, 1.998, 14.961], [4.003, 1.998, 14.982], [1.998, 4.005, 14.98], [6.008, 4.005, 14.98], [1.996, 8.018, 14.978], [6.009, 8.018, 14.978], [1.999, 4.004, 17.907], [1.999, 8.018, 17.904], [6.008, 4.004, 17.907], [6.007, 8.018, 17.904], [8.017, 6.01, 17.862], [8.017, 1.998, 17.861], [4.003, 6.011, 17.887], [4.003, 1.998, 17.887]]}}], "notes_on_the_results": {"notes": ["at electron barriers under 0.28 eV the Fermi level is inside r²SCAN's own conduction band, whose electrons may hold the barrier up", "at hole barriers under 0.02 eV the Fermi level is inside r²SCAN's own valence band, whose holes may hold the barrier up", "in its cell the two crystals have mixed, so the interface isn't abrupt: the barrier there is that of the mixed layer found, and not of the contact's own crystal and face, and the interface energy includes the heat of that reaction, as far as this thin cell and short search let it go", "the search could add or remove atoms at the chemical potentials given, as if from a reservoir, and the interface energy includes what that gained; had the two crystals been their only source, with pure elements left over, the same cells would give 2.25 J/m², or less if those elements reacted in turn"]}, "run_times": ["structure search with the learned potential PET-MAD, 2 runs (102 to 147 atoms): 382 to 486 s each on 16 vCPUs (AMD EPYC).", "r²SCAN relaxation in our DFT code (102 atoms): 115 s on 16 vCPUs (Intel Xeon).", "r²SCAN single point in our DFT code (102 atoms): 448 s on 16 vCPUs (AMD EPYC)."]}